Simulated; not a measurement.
{"property": "XPS core-level shifts at a defect", "host": "cubic BN", "formula": "BN", "space_group": "F-43m", "defect": "Si on a site of B", "symbol": "Si_B(-1)", "charge": -1, "series": ["Core-level shifts of Si in cubic BN", "Core-level shifts of the host's atoms around a guest on a site of B in cubic BN"], "method": "Every value is calculated by DFT, and not measured, in the plane-wave PAW program VASP 6.6.1. The cell has 216 sites, on a lattice from r²SCAN in our DFT code, with one mean-value k-point, a cutoff of 410 eV and the PAW files B_GW, N and Si_GW. The start is the lowest state of this charge in an earlier search of many sites, shapes and spins, in r²SCAN and HSE06. Its relaxation is in the meta-GGA r²SCAN, as a closed shell. That state's bonds, charges and core levels are used to choose at most three atoms, within 5.5 Å of the defect. On that structure, r²SCAN, the screened hybrid HSE06 and the GGA PBEsol give each one's binding energy as the difference of two total energies (ΔSCF), without and with a whole core hole. Its electron leaves the cell, the valence electrons relax, and the atoms and the other core electrons are held. The hole has no spin, and there is no spin–orbit coupling. Such an energy holds a constant of the PAW file, so only its shift is given, from a reference in the same supercell. Our own code aligns each cell with the perfect one by its far atoms' core levels, and takes out the potential of a charged defect's images, as Kumagai and Oba's point charges (Phys. Rev. B 89, 195205) in the crystal's calculated static permittivity. Bader charges are from critic2, with the smooth valence density summed in the whole density's basins, so they can differ from all-electron ones. The warm-ups start from neutral atoms' density, which in a charged cell draws a harmless warning from VASP's mixer (BRMIX).", "definitions": "A positive shift is to a higher binding energy. It's that between two peaks of one sample, with one Fermi level, in the limit of few defects. A defect that moves the Fermi level also moves all the peaks together, which isn't counted. A charged defect's own potential is counted, with no screening by free carriers or by a nearby defect of the other sign. The initial-state part is from the Kohn–Sham core level in the ground state, and the screening part is the rest, which is negative where the electrons screen the hole better than at the reference. The final state is the one that an SCF with a closed shell reached, and there are no satellites, widths or intensities. Few atoms lie beside a dilute defect, so a shift doesn't show that its peak could be seen. A small v is a vacancy.", "lab_check": "This method missed its lab check, whose mark was a mean miss of 25%. On 36 shifts of a host's atom with one or two known bonds changed, r²SCAN's mean miss was 0.63 eV, or 56% of the measured shifts' mean size (59% in HSE06 and 52% in PBEsol). Of the 34 that were measured at 0.3 eV or more, it gave 33 the right sign and 1 almost no shift, but it gave the smaller shift of Si–H in silicon the wrong sign. All are lines of O, C, Si, Ge or As, so no metal's line was checked, and none was measured at a lone defect in a bulk crystal. They are of the same bond at a surface, at an interface or in a film, where its strain, screening and charge differ. Our shift was too large in 13 of the 14 where our defect was charged (mostly O–H), and too small in 15 of the 22 where it was neutral. On 6 shifts between two forms of a guest, mostly in heavily doped or implanted samples, r²SCAN's mean miss was 2.55 eV (89%), with every sign right. Most of that miss is from two shifts in SiO₂ between forms of opposite charge, which it made about 2.5 times too large.", "known_error": "In our tests in r²SCAN, a cell about twice as large moved 35 shifts at 16 charged defects by a mean 0.02 eV (1.5% of their mean size) and at most 0.08, and 12 shifts at 6 neutral ones by a mean 0.04 eV (6%) and at most 0.15, at a deep defect in silicon. A cutoff of 600 eV with harder PAW files for the light elements moved 20 shifts by a mean 0.01 eV (0.7%). Like atoms' core levels in the perfect cells differ by up to 0.04 eV, and mostly by under 0.01, so a shift of under 0.1 eV means little. Searching 61 defects again, with three times the random moves, found a lower state at 7 of their 183 stable charges (4%).", "notes": ["In our tests on a few gas molecules, the frozen core of this PAW file for Si made Si 2p shifts about 10% larger than all-electron ΔSCF's in PySCF with bonds to F or Cl, and about 20% with bonds to O.", "In our test on one pair of gas molecules, the frozen core of this PAW file for B made the B 1s shift 7% larger than all-electron ΔSCF's in PySCF."], "lines": [{"line": "Si 2p", "atom": "Si1", "which": "the defect's own Si", "neighbours_in_r²SCAN": "4 N at 1.69 to 1.77 Å and 2 B at 2.07 Å", "Bader_charge_in_r²SCAN_e": 3.05, "against": "the line of Si_B(+1) in the same crystal", "shift_eV": {"r²SCAN": -2.15, "HSE06": -2.16, "PBEsol": -2.11}, "agreement_between_methods": "The three methods agree on the sign. They span 0.05 eV, or 2% of their mean size.", "parts_in_r²SCAN_eV": {"initial_state": -1.87, "screening": -0.28}, "alignment_and_images_included_in_r²SCAN_eV": -0.99, "reference_sites_in_r²SCAN": [{"neighbours": "4 N at 1.68 Å", "Bader_charge_e": 3.08}]}, {"line": "B 1s", "atom": "B6", "which": "the B whose bonds the defect changes most, or one of several such, which is on or near a site of its own, 2.1 Å from the nearest part of the defect", "neighbours_in_r²SCAN": "3 N at 1.52 to 1.57 Å, 1 B at 1.80 Å and 1 Si at 2.07 Å", "Bader_charge_in_r²SCAN_e": 1.55, "against": "the line of B in the perfect crystal", "shift_eV": {"r²SCAN": -1.65, "HSE06": -1.63, "PBEsol": -1.57}, "agreement_between_methods": "The three methods agree on the sign. They span 0.08 eV, or 5% of their mean size.", "parts_in_r²SCAN_eV": {"initial_state": -1.12, "screening": -0.53}, "alignment_and_images_included_in_r²SCAN_eV": -0.36, "reference_sites_in_r²SCAN": [{"neighbours": "4 N at 1.56 Å", "Bader_charge_e": 2.19}]}, {"line": "N 1s", "atom": "N3", "which": "the N whose bonds the defect changes most, or one of several such, which is on or near a site of its own, 1.7 Å from the nearest part of the defect", "neighbours_in_r²SCAN": "3 B at 1.51 to 1.57 Å and 1 Si at 1.69 Å", "Bader_charge_in_r²SCAN_e": -2.3, "against": "the line of N in the perfect crystal", "shift_eV": {"r²SCAN": -0.76, "HSE06": -0.79, "PBEsol": -0.75}, "agreement_between_methods": "The three methods agree on the sign. They span 0.04 eV, or 5% of their mean size.", "parts_in_r²SCAN_eV": {"initial_state": -0.72, "screening": -0.04}, "alignment_and_images_included_in_r²SCAN_eV": -0.36, "reference_sites_in_r²SCAN": [{"neighbours": "4 B at 1.56 Å", "Bader_charge_e": -2.19}]}], "structure_in_r²SCAN": {"shape": "One Si lies on a 4-fold site of B, with 4 N at 1.69 to 1.77 Å and 2 B at 2.07 Å. Of the host's other atoms, these have drawn together: B–B from 2.55 to 1.80 Å. Of the host's other atoms, these have drawn apart: B–N from 1.56 to 2.13 Å and N–B from 1.56 to 2.13 Å.", "largest_force_eV_per_Å": 0.03, "triplet_above_the_closed_shell_at_this_structure_and_k_point_eV": 3.41, "nearest_and_most_shifted_atoms": {"columns": "atom, x, y and z (Å from the defect's middle), Bader charge (e), and initial-state shift (eV; B 1s, N 1s and Si 2p) from its own site in the perfect crystal, or for one of the defect's own atoms from its reference", "rows": ["Si1 0.000 0.000 0.000 +3.05 -1.87", "N2 0.861 -1.156 -0.875 -2.30 -0.71", "N3 0.861 0.876 1.157 -2.30 -0.72", "N4 -1.122 0.905 -0.905 -2.27 -0.38", "N5 -1.035 -1.016 1.017 -2.25 -0.38", "B6 1.469 1.446 -0.175 +1.55 -1.12", "B7 1.469 0.175 -1.446 +1.55 -1.12", "B8 -0.152 1.789 -1.789 +2.21 -0.39", "B9 1.751 -1.945 0.072 +2.20 -0.38", "B10 1.751 -0.071 1.945 +2.20 -0.38", "B11 -1.945 -0.079 -1.757 +2.20 -0.20", "B12 -1.945 1.758 0.079 +2.20 -0.20", "B13 -0.077 -1.949 -1.760 +2.21 -0.38", "B14 -0.077 1.760 1.950 +2.21 -0.38", "B15 -0.084 -1.902 1.903 +2.19 -0.16", "B16 -1.910 -1.905 0.079 +2.19 -0.19", "N17 2.682 -1.055 -2.695 -2.16 -2.38", "N18 2.682 2.695 1.056 -2.16 -2.38", "B19 1.756 -1.882 -3.522 +2.20 -0.89", "B20 1.756 3.523 1.883 +2.20 -0.89", "B21 3.509 -0.120 -3.514 +2.20 -0.90", "B22 3.509 3.515 0.120 +2.20 -0.90"]}, "references": {"Si_B(+1)": "One Si lies on a 4-fold site of B, with 4 N at 1.68 Å."}, "primitive_cell_Å": ["1.8049 -1.8049 0.0000", "-1.8049 0.0000 -1.8049", "1.8049 1.8049 0.0000"], "supercell_matrix": [[-3, 0, 3], [-3, 0, -3], [-3, -6, -3]], "nearest_image_Å": 10.8}, "run_times": ["r²SCAN relaxation in VASP, with core levels and a triplet's single point, 2 runs (216 atoms): 344 to 377 s each on 16 vCPUs (AMD EPYC, Intel Xeon).", "r²SCAN relaxation of the perfect cell in VASP, with core levels (216 atoms): 154 s on 16 vCPUs (AMD EPYC).", "r²SCAN single point in VASP, and its Bader charges in critic2, 3 runs (216 atoms): 160 to 182 s each on 16 vCPUs (AMD EPYC).", "r²SCAN single points without a core hole and with each, in VASP, from a semilocal warm-up, 4 runs (216 atoms): 161 to 629 s each on 16 vCPUs (AMD EPYC).", "HSE06 single point without a core hole, in VASP, from a semilocal warm-up, 3 runs (216 atoms): 436 to 667 s each on 16 vCPUs (AMD EPYC, Intel Xeon).", "HSE06 single point with a core hole, in VASP, from a semilocal warm-up, 6 runs (216 atoms): 319 to 676 s each on 16 vCPUs (AMD EPYC, Intel Xeon).", "PBEsol single points without a core hole and with each, in VASP, from a semilocal warm-up, 4 runs (216 atoms): 101 to 176 s each on 16 vCPUs (AMD EPYC).", "PBEsol single point without a core hole, in VASP, from a semilocal warm-up (216 atoms): 150 s on 16 vCPUs (AMD EPYC)."]}